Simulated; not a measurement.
{"formula": "RbYTe2", "space_group": "P6_3/mmc", "property": "surface energy and band edges", "of": {"face": "(1 0 -1 0)", "termination": "Rb (out of RbTe2), with 2 Te (out of RbTe2) at 1.29 Å and 2 Y at 2.59 Å beneath it as cut"}, "method": {"name": "r²SCAN+rVV10 on a slab, with HSE06 for the band edges that are marked so", "program": "dft", "known_error": "In our tests on ten faces, ionisation energies were on average 0.4 eV off in HSE06 and 0.8 in r²SCAN, and up to 1.1 and 1.7 too low (MgO), and seven faces' affinities 0.3 and 0.4 eV off on average, and up to 0.9 and 1.2; the surface energy is untested."}, "notes": ["The cut isn't flat, but goes round some atoms.", "The cut breaks 5.3 Rb–Te (3.61 Å) and 5.3 Y–Te (3.10 Å) bonds per nm², for the two new faces together.", "The slab is bare and stoichiometric. A learned potential (PET-OMat) chose its cut and starting positions, from which r²SCAN+rVV10 relaxed it, with its middle held. A reconstruction may have been missed.", "The remaining notes are on the crystal's structure and ground state.", "The gap in r²SCAN+rVV10 is typically 20 to 30% too narrow, by our tests.", "With spin–orbit coupling a gap in r²SCAN+rVV10 is usually too narrow, so it needn't be nearer the real one than the gap without."], "structure": {"cell": {"a": 4.48, "c": 16.929}, "sites": [["Rb", "2c", "1/3", "2/3", 0.25], ["Y", "2a", 0, 0, 0], ["Te", "4f", "1/3", "2/3", 0.6009]], "relaxed_in": "r²SCAN+rVV10", "starting_structure": "a calculated one from the Materials Project", "slab": {"atoms": 40, "thickness_A": 19.4, "surface_cell": {"a": 4.48, "b": 16.93, "gamma": 90.0}}}, "values": {"surface_energy_J_per_m2": 0.46, "ionisation_energy_eV": 4.23, "electron_affinity_eV": 2.58, "ionisation_energy_hse06_eV": 4.43, "electron_affinity_hse06_eV": 2.39, "gap_at_face_eV": 1.65, "tensile_surface_stress_averaged_over_directions_N_per_m": 0.3, "outer_atoms_move_out_from_slab_middle_A": {"Rb": 0.04}}, "ground_state": {"method": "r²SCAN+rVV10", "program": "dft", "energy_above_hull_meV_per_atom": 0, "magnetic_order": "none"}, "notes_on_the_results": {"notes": ["The values leave out spin–orbit coupling, which takes the crystal's gap from 1.65 to 1.37 eV, and can move both band edges."]}, "run_times": {"this_property": ["The learned potential PET-OMat, first guess at the structure, which DFT may not use (8 atoms): 10 s on 4 vCPUs (AMD EPYC).", "The learned potential PET-OMat, screening and relaxations of candidate slabs, 3 runs (at most 128 atoms): from 23 s (1 face) to 5.5 min (13 faces) on 16 vCPUs (AMD EPYC), summing to 7.2 min.", "r²SCAN+rVV10 relaxation in a fixed cell, 2 runs (cell with vacuum, 4 steps): 17 s (16 atoms, 12 k-points) and 2.0 min (24 atoms, 4 k-points) on 4 vCPUs (AMD EPYC).", "r²SCAN+rVV10 relaxation in a fixed cell, 4 runs (cell with vacuum): from 18 s (40 atoms, 4 k-points, 5 steps) to 1.9 min (48 atoms, 2 k-points, 6 steps) on 16 vCPUs, summing to 3.4 min.", "r²SCAN+rVV10 single point, 8 runs: from 9 s (8 atoms, 70 k-points) to 58 s (16 atoms, 15 k-points, cell with vacuum) on 4 vCPUs, summing to 3.1 min.", "r²SCAN+rVV10 single point, 8 runs: from 15 s (32 atoms, 15 k-points, cell with vacuum) to 2.5 min (40 atoms, 52 k-points, cell with vacuum) on 16 vCPUs, summing to 8.1 min.", "r²SCAN+rVV10 single point with band energies, 3 runs (cell with vacuum): from 50 s (32 atoms, 15 k-points, bands at 26 k-points) to 2.9 min (80 atoms, 6 k-points, bands at 17 k-points) on 16 vCPUs (AMD EPYC), summing to 4.5 min.", "r²SCAN+rVV10 single point with band energies (8 atoms, 50 k-points, bands at 1 k-point): 7 s on 4 vCPUs (Intel Xeon).", "HSE06 single point with band energies (8 atoms, 50 k-points, bands at 2 k-points): 15 s on 16 vCPUs (AMD EPYC 9R45).", "HSE06 single point, 3 runs (cell with vacuum): from 25 s (24 atoms, 3 k-points) to 1.8 min (48 atoms, 2 k-points) on 16 vCPUs, summing to 3.0 min.", "Together these used 7.5 vCPU-hours.", "These runs were for 4 cuts of its faces together."]}}